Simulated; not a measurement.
{"formula": "LaAuBi2", "space_group": "I4/mmm", "property": "Bader charges", "method": {"name": "r²SCAN+rVV10, with Bader's analysis of the density", "program": "our DFT code", "known_error": "In our tests on over 100 crystals, our DFT code's and VASP's mean charges of an element differed by 0.01 e in the median, and by about 0.3 e at most, in perchlorates, where our DFT code's match a calculation with all the electrons."}, "notes": ["Sites are numbered by element in the order of the structure's list, and are given only where an element's atoms differ by 0.05 e or more.", "A Bader charge is not an oxidation state: in a salt it's usually smaller, and in an alloy it also counts how the atoms share the space.", "Our own script averages the atoms' charges, and gives any maximum of the density on a bond between two like atoms of a non-metal or metalloid to those atoms.", "Electrons between the atoms, as in an electride, count as an atom's unless the density has a maximum there.", "The values leave out spin–orbit coupling."], "caution": "The crystal's structure or ground state is in some doubt; see the notes after the results.", "structure": {"cell": {"a": 4.662, "c": 20.361}, "sites": [["La", "4e", 0, 0, 0.1302], ["Au", "4d", 0, 0.5, 0.25], ["Bi", "4c", 0, 0.5, 0], ["Bi", "4e", 0, 0, 0.3393]], "relaxed_in": "r²SCAN+rVV10", "starting_structure": "a calculated one from the Alexandria database"}, "values": {"mean_charges_e": {"La": 1.51, "Au": -0.71, "Bi": -0.4}, "charges_of_unlike_sites_e": {"Bi1": -0.55, "Bi2": -0.25}, "mean_basin_volumes_Å3": {"La": 22.9, "Au": 23.8, "Bi": 32.0}}, "ground_state": {"method": "r²SCAN+rVV10", "program": "our DFT code", "energy_above_hull_meV_per_atom": 66, "magnetic_order": "none"}, "notes_on_the_results": {"notes": ["The remaining notes are on the crystal's structure and ground state.", "Another structure of this formula, one from the Materials Project in space group P4/nmm, lies 12 meV per atom below the crystal."]}, "run_times": {"this_property": ["Our DFT code, r²SCAN+rVV10 single point with Bader charges (8 atoms, 512 k-points): 29 s on 4 vCPUs (AMD EPYC)."]}}